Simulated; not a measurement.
{"formula": "Sr6P3N", "space_group": "R-3", "property": "dielectric response", "method": {"name": "r²SCAN perturbation theory for the field, and r²SCAN+rVV10 finite displacements for the vibrations, at 0 K", "program": "dft", "known_error": "In our tests against measurements, in r²SCAN, electronic permittivities of main-group and closed-shell compounds were typically 4% too high (65 crystals), and static ones under 20 were 4% off (85, mostly measured at room temperature)."}, "notes": ["In our tests on crystals that have gaps under 1.5 eV and no Pb or Bi, the electronic permittivity was up to 40% off.", "The indices and the reflectance, at normal incidence, hold well below the gap and above the vibrations, and the polarisability is by Clausius and Mossotti's relation. A single permittivity is a mean over directions, and the single index and the reflectance follow from the mean electronic permittivity. The principal indices are listed lowest first, and the birefringence is their spread.", "Tensors have x along a and y in the plane of a and b, and a Born tensor is that of the atom at its site's listed position, with a row for each direction of the field. An element's sites are numbered in the structure's order.", "The listed frequencies are harmonic, at Γ and transverse, with each degenerate set given once. Stability away from Γ wasn't calculated.", "The remaining notes are on the crystal's structure and ground state.", "The gap in r²SCAN+rVV10 is typically 20 to 30% too narrow, by our tests."], "caution": "Some of these results are doubtful; see the notes after them.", "structure": {"cell": {"a": 12.554, "c": 13.721}, "sites": [["Sr", "18f", 0.0308, 0.1982, 0.4008], ["Sr", "18f", 0.0307, 0.186, 0.8943], ["P", "18f", 0.0477, 0.2708, 0.1898], ["N", "3a", 0, 0, 0], ["N", "3b", 0, 0, 0.5]], "relaxed_in": "r²SCAN+rVV10", "starting_structure": "a calculated one from the Open Quantum Materials Database"}, "values": {"static_permittivity": 12.1, "electronic_permittivity": 5.98, "ionic_permittivity": 6.15, "refractive_index": 2.44, "principal_refractive_indices": [2.426, 2.454, 2.454], "birefringence": 0.028, "reflectance_below_the_gap": 0.176, "electronic_polarisability_Å3_per_formula_unit": 46.5, "static_permittivity_tensor": [[12.3, 0, 0], [0, 12.3, 0], [0, 0, 11.7]], "electronic_permittivity_tensor": [[6.02, 0, 0], [0, 6.02, 0], [0, 0, 5.88]], "born_charges_e": [{"site": "Sr1", "mean": 1.94, "tensor": [[1.89, 0.17, -0.1], [0.2, 1.95, -0.02], [-0.03, -0.22, 1.97]]}, {"site": "Sr2", "mean": 2.04, "tensor": [[2.15, -0.06, 0.22], [-0.06, 2.22, -0.42], [0.17, -0.22, 1.76]]}, {"site": "P", "mean": -2.88, "tensor": [[-2.91, -0.04, 0.03], [-0.04, -2.96, -0.06], [0.03, 0, -2.76]]}, {"site": "N1", "mean": -3.51, "tensor": [[-3.53, 0.04, 0], [-0.04, -3.53, 0], [0, 0, -3.47]]}, {"site": "N2", "mean": -3.09, "tensor": [[-3.48, 0.05, 0], [-0.05, -3.48, 0], [0, 0, -2.31]]}], "infrared_active_frequencies_cm-1": [42, 60, 88, 98, 107, 109, 124, 138, 145, 151, 200, 207, 218, 220, 224, 228, 279, 309, 331, 338], "permittivity_that_each_adds": [0.23, 0.18, 0.11, 0.11, 0.14, 0.08, 0.03, 0.14, 0.01, 0.13, 0.97, 0.1, 0.12, 1.54, 1.21, 0.11, 0.22, 0.33, 0.12, 0.28], "other_optical_frequencies_cm-1": [69, 76, 90, 92, 103, 106, 117, 117, 134, 149, 154, 178, 217, 219, 220, 225, 243, 251], "highest_polar_longitudinal_frequency_cm-1": 368}, "ground_state": {"method": "r²SCAN+rVV10", "program": "dft", "energy_above_hull_meV_per_atom": 55, "magnetic_order": "none"}, "notes_on_the_results": {"notes": ["The least direct gap is only 1.26 eV in r²SCAN+rVV10, whose gaps are usually too narrow, so the electronic permittivity and the figures that grow with it may be too large. In our tests r²SCAN's ε∞ was 7% above measurement in GaAs, but 29% in Cu₂O, whose band edge has d states.", "Of the 6.15 that the ions add to the mean permittivity, 1.54 comes from the vibration at 220 cm⁻¹ (kinetic energy 81% P and 17% Sr), 1.21 from that at 224 cm⁻¹ (74% P, 13% N and 12% Sr) and 0.97 from that at 200 cm⁻¹ (78% P and 15% Sr). The lowest vibration that adds 0.1 or more is at 42 cm⁻¹ (84% Sr and 15% P), and adds 0.23. The polar vibrations' mean frequency, weighted by what each adds and taken over inverse squares, is 135 cm⁻¹.", "The lowest optical vibration's kinetic energy is 84% Sr and 15% P, and the highest one's 92% N.", "The structure's symmetry forbids piezoelectricity."]}, "run_times": {"this_property": ["r²SCAN+rVV10 finite-difference Γ-point phonons with their ground state (20 atoms, 54 k-points): 4.0 min on 16 vCPUs (AMD EPYC).", "r²SCAN DFPT permittivity and Born charges with their ground state (20 atoms, 54 k-points, further k-points of its own for the field's response): 47 s on 16 vCPUs (AMD EPYC).", "Together these used 77 vCPU-minutes."]}}